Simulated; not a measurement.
{"formula": "V3Cr3Ga2", "space_group": "R32", "property": "surface energy and work function", "of": {"face": "(1 0 -1 1)", "termination": "half a plane of Cr, with VCrGa at 1.21 Å beneath it as cut"}, "method": {"name": "r²SCAN on a slab", "program": "dft", "known_error": "In our r²SCAN tests on four faces of Fe and Ni, work functions were 0.25 to 1.0 eV too low, and Fe's mean surface energy matched measurement; other magnets' are untested."}, "notes": ["The slab was started in the crystal's magnetic order, and no other was tried at the face.", "The surface stress is rough: in our test on one face of a metal, it went from 0.8 to 1.9 N/m with the mesh and the thickness.", "The moments are sizes, for each element's outermost atoms, however deep those lie. Each is within a sphere whose radius is about 0.4 of its atom's shortest bond, so a change in that bond at the face changes the value by that alone.", "The cut leaves half of one plane on each side, and a face that ends in a whole plane can have very different values.", "The cut breaks 21.6 V–Cr (2.41 to 2.95 Å), 17.3 Cr–Ga (2.65 to 2.71 Å), 13.0 Cr–Cr (2.91 to 3.07 Å), 8.6 V–Ga (2.66 Å) and 4.3 V–V (2.94 Å) bonds per nm², for the two new faces together.", "The slab is bare and stoichiometric. A learned potential (PET-OMat) chose its cut and starting positions, from which r²SCAN relaxed it. A reconstruction may have been missed, and no other thickness was tried.", "The remaining notes are on the crystal's structure and ground state.", "r²SCAN puts the magnetic metals Cr, Fe and Co too low in energy beside many of their compounds, so one that has been made can seem unstable, most of all where that element is among its competing phases.", "r²SCAN can give a metal moments that are too large, or that the real one lacks, and can choose the wrong order.", "r²SCAN's large moments on V made several metals' volumes over 5% too large in our tests."], "structure": {"cell": {"a": 6.796, "c": 8.357}, "sites": [["V", "9d", 0.7463, 0, 0], ["Cr", "9e", 0.2607, 0, 0.5], ["Ga", "6c", 0, 0, 0.2554]], "relaxed_in": "r²SCAN", "starting_structure": "a calculated one from the Open Quantum Materials Database", "slab": {"atoms": 48, "thickness_A": 14.4, "surface_cell": {"a": 6.8, "b": 6.81, "gamma": 90.0}}}, "values": {"surface_energy_J_per_m2": 2.1, "work_function_eV": 4.13, "tensile_surface_stress_averaged_over_directions_N_per_m": 1.0, "outer_atoms_move_out_from_slab_middle_A": {"Cr": -0.01}, "moment_within_spheres_of_topmost_atoms_μB": {"Cr": 3.43, "V": 1.81}, "their_moment_within_spheres_in_the_crystal_μB": {"Cr": 2.47, "V": 1.74}}, "ground_state": {"method": "r²SCAN", "program": "dft", "energy_above_hull_meV_per_atom": 42, "magnetic_order": "ferrimagnetic"}, "notes_on_the_results": {"notes": ["Another cut of this face gives 2.13 J/m², as the mean of its two sides.", "Another cut of this face gives 2.12 J/m²."]}, "run_times": {"this_property": ["The learned potential PET-OMat, first guess at the structure, which DFT may not use (8 atoms): 8 s on 4 vCPUs (Intel Xeon).", "The learned potential PET-OMat, screening and relaxations of candidate slabs, 3 runs (at most 96 atoms): from 53 s (1 face) to 2.6 min (12 faces) on 16 vCPUs, summing to 4.5 min.", "r²SCAN relaxation in a fixed cell, 8 runs (spin-polarised, cell with vacuum): from 79 s (24 atoms, 48 k-points, 6 steps) to 10 min (48 atoms, 24 k-points, 5 steps) on 16 vCPUs, summing to 37 min.", "r²SCAN single point, 14 runs (spin-polarised): from 62 s (16 atoms, 896 k-points) to 11 min (48 atoms, 48 k-points, cell with vacuum) on 16 vCPUs, summing to 53 min.", "Together these used 25 vCPU-hours.", "These runs were for 8 cuts of its faces together."]}}